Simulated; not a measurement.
{"formula": "MnPt6Sn", "space_group": "P4/mmm", "property": "relaxed structure and formation energy", "method": {"name": "r²SCAN", "program": "our DFT code", "known_error": "On magnetic metals in our tests, it missed measured formation enthalpies by 0.08 eV per atom and volumes by 2% on average. Its competing phases and elements may have used any of our builds. Put on one zero, their energies agreed within 0.13 meV per atom in nine of ten, but about one magnetic run in fifty ended in another state."}, "notes": ["A learned potential took the relaxation's first steps, and DFT finished it. No distortion of lower symmetry was looked for, except any that an order of spins or orbitals brings, so the crystal may be unstable against one.", "The values with spin–orbit coupling rest on a further run, with no atom moved and the spins started along c. All the others leave it out. In our tests on six compounds, our DFT code and VASP differed by 0.01 eV per atom on average in the coupling's effect on the formation energy.", "The hull is built from a list of measured and predicted phases of these elements, in the same method. Most of those were relaxed by a learned potential and then loosely by DFT, which in a few left the potential's cell as it was.", "In our tests the cohesive energies of 22 transition metals missed by 0.4 eV per atom on average, and a compound carries its elements' errors in proportion.", "The states at the Fermi level are averaged over about 0.1 eV.", "A label such as Pt1 counts that element's sites, in the structure's order.", "The formation energy is relative to antiferromagnetic δ-Mn (lower in r²SCAN than its usual form), fcc Pt and grey Sn.", "Our list of phases has no other structure of this formula, so none was compared.", "r²SCAN puts grey tin, the reference for Sn, about 0.1 eV per atom too far below white tin, the metal (against the real difference in Mehl et al., arXiv:2010.07168). So a metal's formation energy can be about 0.1 eV too high for each Sn atom, as our fit to measured intermetallics also finds, with a wide scatter. That changes its energy above the hull only where elemental Sn is a competing phase.", "r²SCAN can give a metal moments that are too large, or that the real one lacks, and can choose the wrong order."], "structure": {"cell": {"a": 3.968, "c": 7.953}, "sites": [["Mn", "1a", 0, 0, 0], ["Pt", "1c", 0.5, 0.5, 0], ["Pt", "1d", 0.5, 0.5, 0.5], ["Pt", "4i", 0, 0.5, 0.242], ["Sn", "1b", 0, 0, 0.5]], "relaxed_in": "r²SCAN", "before_relaxation": {"source": "a calculated one from the Alexandria database", "space_group": "P4/mmm", "cell": {"a": 3.995, "c": 7.999}, "sites": [["Mn", "1a", 0, 0, 0], ["Pt", "1c", 0.5, 0.5, 0], ["Pt", "1d", 0.5, 0.5, 0.5], ["Pt", "4i", 0, 0.5, 0.2404], ["Sn", "1b", 0, 0, 0.5]]}}, "values": {"formation_energy_eV_per_atom": -0.442, "energy_above_hull_meV_per_atom": 12, "cohesive_energy_eV_per_atom": 5.51, "band_gap_eV": 0.0, "states_at_fermi_level_per_eV_per_atom": 0.73, "unenhanced_sommerfeld_coefficient_mJ_per_K2_per_mol_of_atoms": 1.71, "density_g_per_cm3": 17.82, "volume_Å3_per_atom": 15.65, "magnetic_order": "ferromagnetic", "kind_of_order_is_decided_in_this_method": true, "net_moment_μB_per_formula_unit": 5.04, "formation_energy_with_spin_orbit_eV_per_atom": -0.411, "band_gap_with_spin_orbit_eV": 0.0, "states_at_fermi_level_with_spin_orbit_per_eV_per_atom": 0.76, "dimensions_of_bonding": 3, "is_polar": false, "nearest_neighbours_Å": {"Mn–Pt": 2.76, "Pt–Pt": 2.76, "Pt–Sn": 2.81}, "neighbours": {"Mn": "12 Pt (8 at 2.76 and 4 at 2.81 Å) [cuboctahedron]", "Pt1": "8 Pt at 2.76 Å and 4 Mn at 2.81 Å [cuboctahedron]", "Pt2": "4 Sn at 2.81 Å and 8 Pt at 2.85 Å [cuboctahedron]", "Pt3": "2 Mn at 2.76 Å, 8 Pt (2 at 2.76, 4 at 2.81 and 2 at 2.85 Å) and 2 Sn at 2.85 Å [cuboctahedron]", "Sn": "12 Pt (4 at 2.81 and 8 at 2.85 Å) [cuboctahedron]"}, "shortest_distances_of_other_pairs_Å": {"Mn–Mn": 3.97, "Sn–Sn": 3.97, "Mn–Sn": 3.98}, "lowest_mixture_of_other_formulas": [{"formula": "Pt3Sn", "space_group": "Pm-3m", "share_of_atoms": 0.5, "formation_energy_eV_per_atom": -0.393, "structure_is_from": "the Materials Project"}, {"formula": "MnPt3", "space_group": "Pm-3m", "share_of_atoms": 0.5, "formation_energy_eV_per_atom": -0.515, "structure_is_from": "the Materials Project"}], "energy_above_that_mixture_meV_per_atom": 12}, "notes_on_the_results": {"notes": ["The relaxed crystal is itself among the listed phases, one from Alexandria."]}, "run_times": {"relaxation_and_ground_state": ["The learned potential PET-OMat, first guess at the structure, which DFT may not use (8 atoms): 9 s on 4 vCPUs (AMD EPYC).", "Our DFT code, r²SCAN single point, 9 runs (spin-polarised): from 6 s (8 atoms, 64 k-points) to 69 s (8 atoms, 810 k-points) on 4 vCPUs (Intel Xeon), summing to 4.0 min.", "Our DFT code, r²SCAN single point, 6 runs (spin-polarised): from 7 s (16 atoms, 196 k-points, light settings) to 83 s (16 atoms, 392 k-points) on 16 vCPUs (Intel Xeon), summing to 3.3 min.", "Our DFT code, r²SCAN relaxation, 2 runs (spin-polarised): 8 s (8 atoms, 294 k-points, 5 steps) and 29 s (16 atoms, 392 k-points, 4 steps) on 16 vCPUs (Intel Xeon).", "Our DFT code, r²SCAN single point with band energies (8 atoms, 784 k-points, bands at 178 k-points, spin-polarised): 13 s on 16 vCPUs (Intel Xeon).", "Our DFT code, r²SCAN single point with density of states (8 atoms, 144 k-points, 1,152-point k-mesh for the density of states, spin-polarised): 16 s on 16 vCPUs (Intel Xeon).", "Our DFT code, r²SCAN+SOC single point with density of states (8 atoms, 144 k-points, 1,152-point k-mesh for the density of states): 25 s on 16 vCPUs (Intel Xeon).", "Together these used 93 vCPU-minutes."]}}